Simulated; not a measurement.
{"formula": "FrRa2Co2F9", "space_group": "R3m", "property": "electric field gradients and quadrupole couplings", "method": {"name": "r²SCAN+U (U = 2.3 eV on Co)", "program": "dft", "known_error": "In our tests on 74 crystals, none a known magnet or with a U, 83 quadrupole couplings lay typically 10% from the measured ones, but small ones can be far off, and in four salts with nearly degenerate d orbitals Fe's Mössbauer splittings were mostly 1.6 to 3 times too large."}, "notes": ["The gradients are for atoms at rest. Vzz is the tensor's principal value of largest size. A coupling is the size of eQVzz/h, for the isotope's tabulated quadrupole moment Q (Stone, IAEA, INDC(NDS)-0833, 2021). A site's number counts its element's sites in the structure's order.", "The gradients are those of the magnetic state, whose order, uneven filling of the orbitals or slight distortion can give a site a gradient or an asymmetry that the structure's symmetry forbids. Where it makes a site's atoms differ, the largest is given. An NQR line leaves out the hyperfine field of that order, which would split it.", "The values leave out spin–orbit coupling.", "The remaining notes are on the crystal's structure and ground state.", "Nearly all the compounds of Fr and Ra from which the hull is built are copies of like elements' compounds, so a missing competing phase is likelier than usual.", "In our tests on five chlorides and bromides, the gap in r²SCAN with a U was up to 1.5 eV too narrow. We have tested no fluoride, whose gap may be several eV too narrow.", "r²SCAN+U can choose the wrong magnetic order, or give one to a crystal that really has none."], "caution": "The crystal's structure or ground state is in some doubt; see the notes after the results.", "values": {"sites": {"Fr": {"Vzz_1e21_V_per_m2": 10.7, "asymmetry": 0.0}, "Ra1": {"Vzz_1e21_V_per_m2": -24.8, "asymmetry": 0.0}, "Ra2": {"Vzz_1e21_V_per_m2": -6.57, "asymmetry": 0.0}, "Co1": {"Vzz_1e21_V_per_m2": 9.11, "asymmetry": 0.0, "Vzz_axis": "along c", "isotope": "59Co", "quadrupole_coupling_size_MHz": 92.5, "highest_NQR_line_MHz": 19.8}, "Co2": {"Vzz_1e21_V_per_m2": 9.45, "asymmetry": 0.0, "Vzz_axis": "along c", "isotope": "59Co", "quadrupole_coupling_size_MHz": 96.0, "highest_NQR_line_MHz": 20.6}, "F1": {"Vzz_1e21_V_per_m2": 6.89, "asymmetry": 0.04}, "F2": {"Vzz_1e21_V_per_m2": 6.3, "asymmetry": 0.32}, "F3": {"Vzz_1e21_V_per_m2": 4.16, "asymmetry": 0.42}}}, "structure": {"cell": {"a": 6.012, "c": 21.69}, "sites": [["Fr", "3a", 0, 0, 0], ["Ra", "3a", 0, 0, 0.2151], ["Ra", "3a", 0, 0, 0.4229], ["Co", "3a", 0, 0, 0.6074], ["Co", "3a", 0, 0, 0.8256], ["F", "9b", 0.1591, 0.8409, 0.544], ["F", "9b", 0.1643, 0.8357, 0.3174], ["F", "9b", 0.1659, 0.8341, 0.7804]], "relaxed_in": "r²SCAN+U (U = 2.3 eV on Co)", "starting_structure": "a guess, made by putting other elements into another crystal's structure, with its cell estimated from like compounds, by learned potentials and a fit to DFT's volumes"}, "ground_state": {"method": "r²SCAN+U", "program": "dft", "energy_above_hull_meV_per_atom": 7, "magnetic_order": "ferrimagnetic"}, "notes_on_the_results": {"notes": ["By Löwdin's projections, Co1's d orbitals hold 7.19 electrons, and dxy + dx²−y² − (dxz + dyz)/2 − dz² is +0.28, with z along the axis of Vzz; Co2's d orbitals hold 7.20 electrons, and dxy + dx²−y² − (dxz + dyz)/2 − dz² is +0.25, with z along the axis of Vzz. These counts move charge from anions to cations, so they compare only between sites with like neighbours, and to about 0.03 electron. A positive imbalance makes Vzz more positive, but uneven p orbitals, which aren't counted, often outweigh it.", "We haven't compared a gradient at Fr, Ra1 and Ra2 with measurement, so the known error doesn't cover it.", "The remaining notes are on the crystal's structure and ground state.", "Its opposed Co moments are equal, as in an antiferromagnet, and it counts as ferrimagnetic only because no symmetry relates their sites.", "The electrons with a U may settle in several states, and this is the lowest that a search found in this cell."]}, "run_times": {"this_property": ["r²SCAN+U single point with electric field gradients (14 atoms, 196 k-points, spin-polarised): 2.8 min on 4 vCPUs (Intel Xeon).", "r²SCAN+U single point (14 atoms, 196 k-points, spin-polarised): 2.8 min on 4 vCPUs (Intel Xeon).", "Together these used 22 vCPU-minutes."]}}